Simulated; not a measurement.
{"formula": "Sr6ZrO8", "space_group": "Fm-3m", "property": "point defect", "of": {"defect": "interstitial H"}, "method": {"name": "DD-RSH-CAM supercell at one k-point, with the atoms held where r²SCAN left them after a search in PBEsol, and corrected for its size", "program": "VASP 6.6.1, with our DFT code for the band gap and the permittivities, and pydefect 0.10.1 for the correction", "known_error": "Hydrogen's levels were 0.13 eV from measured ones on average in eight semiconductors, though in wide gaps it came out deep where a shallow state is also seen."}, "notes": ["Charges from +1 to −1 were calculated, in a supercell of 60 atoms whose images lie 10.1 Å apart. There, at one mean-value k-point, away from Γ, VASP relaxed twelve defect structures with PBEsol, and then, with r²SCAN, the best at each charge that the defect held. A relaxation stops, often at its first step in the second functional, once it is predicted to gain under 4 meV more in the first or 8 meV in the second, and that gain is counted. One that runs out of steps may have up to 50 meV left. The size correction (after Kumagai and Oba) uses a static permittivity of 13.7.", "VASP then ran DD-RSH-CAM on four of the defect's structures and on the perfect cell, with the atoms held. Those are the states that were stable in r²SCAN or might become so, and the hybrid hasn't tested any other charge. The valence-band top is the perfect cell's highest level, moved by r²SCAN's step from its k-point to the true top, and the gap of 6.9 eV is DD-RSH-CAM's by our DFT code. DD-RSH-CAM's share of exact exchange falls from 100% at short range to 30% at long range, which is the inverse of the crystal's electronic permittivity, and is half way between at 0.4 Å. Where a band edge is made of d levels whose shell isn't full, DD-RSH-CAM's gap can be far too wide: by 1 to 3 eV in the monoxides from MnO to NiO (Liu et al., 2020, J. Phys.: Condens. Matter 32, 015502). In our tests it is 0.7 eV too wide in TiO₂, whose shell is empty, and in LiCoO₂, whose cobalt has no moment, it is 6.5 eV where HSE06 gives 4.2.", "Only its likeliest places were calculated, so a lower one may have been missed. Only the nearest neighbours are listed, so longer bonds may be left out.", "The remaining notes are on the crystal's structure and ground state.", "The gap in r²SCAN is typically 20 to 30% too narrow, by our tests."], "structure": {"cell": {"a": 10.145}, "sites": [["Sr", "24d", 0, 0.25, 0.25], ["Zr", "4a", 0, 0, 0], ["O", "8c", 0.25, 0.25, 0.25], ["O", "24e", 0.211, 0, 0]], "relaxed_in": "r²SCAN", "starting_structure": "a calculated one from the Alexandria database"}, "values": {"host_band_gap_eV": 6.92, "stable_charges": [1, -1], "transition_levels": [{"charges": "+1/-1", "above_valence_band_eV": 5.08, "below_conduction_band_eV": 1.84}]}, "ground_state": {"method": "r²SCAN", "program": "our DFT code", "energy_above_hull_meV_per_atom": 19, "magnetic_order": "none"}, "notes_on_the_results": {"notes": ["As the Fermi level rises through the gap, the defect's charge goes from +1 to −1. (+1/−1) lies 5.08 eV above the valence-band top and 1.84 eV below the conduction-band bottom. It takes more than one electron at once (negative U), and there the charge 0 lies 0.92 eV higher.", "Counting from the valence-band top, the study from r²SCAN's energies, in HSE06's gap of 5.3 eV, has (+1/−1) at 3.70 eV. That puts (+1/−1) 1.60 eV below HSE06's conduction-band bottom.", "At a charge of +1, it has 1 O at 0.96 Å. At a charge of −1, it has 3 Sr at 2.34 Å and 3 O at 2.59 Å."]}, "run_times": {"this_property": ["Our DFT code, r²SCAN DFPT permittivity and Born charges with their ground state (15 atoms, 4×4×4 k-mesh, further k-points of its own for the field's response): 13 s on 16 vCPUs (AMD EPYC).", "Our DFT code, RPA@r²SCAN dielectric matrix at one q-point with its ground state (15 atoms, 4 k-points, 1,089 empty bands, 150 eV screening cutoff): 20 s on 16 vCPUs (AMD EPYC).", "Our DFT code, DD-RSH-CAM single point (15 atoms, 3×3×3 k-mesh): 20 s on 16 vCPUs (AMD EPYC).", "Our DFT code, DD-RSH-CAM's screened stand-in single point with band energies (15 atoms, 3×3×3 k-mesh, bands at 1 k-point): 29 s on 16 vCPUs (AMD EPYC).", "Our DFT code, r²SCAN single point (15 atoms, 4×4×4 k-mesh): 7 s on 4 vCPUs (Intel Xeon 6975P-C).", "Our DFT code, HSE06 single point with band energies (15 atoms, 3×3×3 k-mesh, bands at 1 k-point): 19 s on 16 vCPUs (AMD EPYC).", "Our DFT code, r²SCAN single point with band energies (15 atoms, 4×4×4 k-mesh, bands at 4 k-points): 6 s on 4 vCPUs (Intel Xeon).", "Our DFT code, r²SCAN DFPT Γ-point phonons, permittivity and Born charges with their ground state (15 atoms, 4×4×4 k-mesh, further k-points of its own for the field's response): 73 s on 4 vCPUs (AMD EPYC 9R45).", "pydefect, finite-size charge corrections, 18 runs: 2 to 3 s each on 4 vCPUs, summing to 37 s.", "Its runs, timed or not, include those on the perfect crystal, and the semilocal search for the defect's structures."]}}